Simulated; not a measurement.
{"formula": "CaPd9In2", "space_group": "P4/mmm", "property": "orbital make-up of the electronic states", "method": {"name": "r²SCAN, with Löwdin's projections of the states", "program": "our DFT code", "known_error": "In our tests on 61 crystals, our DFT code and VASP agreed within 0.05 eV on a centre and 1 point on a share nine times in ten, but another choice of orbitals often changes a share by 10 to 60% of itself, and typically moves a centre by 0.1 eV, or by 0.3 for an early metal's d and 0.7 for a metal's p."}, "notes": ["Our DFT code projects the states on free atoms' orbitals, made orthogonal by Löwdin's method, and our own script averages over energy, so counts and shares are approximate.", "A shell's centre is the mean energy of the middle 80% of its filled states, over all its element's atoms, and its marks are the means around their 10% and 90% points. Its count includes its share of the bonds, so a formally empty shell has one too.", "Energies are from the Fermi level, and states are counted down to −12 eV, or −17 for In 5s and In 5p. A shell may have gaps between its marks, so its centre is a mean and needn't be a level. Weight in a distant band can pull a mark far out, and the centre too.", "Densities of states are of both spins, and are converged to about 5%, except beside narrow peaks and in dips. Those at the Fermi level are averaged over about 0.1 eV, so beside a steep edge they take in its tail.", "The rest of the states lies in shells that aren't named, such as most elements' outer s, or in no orbital, as between the atoms. Most metals' empty p shells aren't projected on, so their neighbours' counts and shares take in part of that weight.", "The empty d shell of Ca is projected on for the shares, and not for the counts.", "The d shell of Ca is wide enough to take in part of the neighbours' states, so its weight at the Fermi level can be too high.", "These states are calculated without spin–orbit coupling, which would split In 5p."], "values": {"filled_shells": {"Pd 4d": {"electrons_per_atom": 9.4, "centre_eV": -2.38, "lower_mark_eV": -4.0, "upper_mark_eV": -0.8}, "In 5s": {"electrons_per_atom": 1.1, "centre_eV": -5.86, "lower_mark_eV": -7.7, "upper_mark_eV": -0.5}, "In 5p": {"electrons_per_atom": 1.9, "centre_eV": -3.65, "lower_mark_eV": -5.4, "upper_mark_eV": -1.2}}, "states_at_the_fermi_level_per_eV_per_atom": 0.73, "mean_states_per_eV_per_atom_in_ranges_from_the_fermi_level": {"−1.5 to 0 eV": 1.47, "−0.3 to 0 eV": 1.07, "0 to 0.3 eV": 0.47, "0 to 1.5 eV": 0.25}, "shares_at_the_fermi_level_percent": {"Pd 4d": 79, "In 5s": 5, "In 5p": 3, "Ca 3d": 2, "the rest": 11}, "states_at_the_fermi_level_per_eV_per_atom_of_its_element": {"Ca 3d": 0.21, "Pd 4d": 0.77, "In 5s": 0.21, "In 5p": 0.13}}, "structure": {"cell": {"a": 4.033, "c": 12.08}, "sites": [["Ca", "1a", 0, 0, 0], ["Pd", "1c", 0.5, 0.5, 0], ["Pd", "2e", 0, 0.5, 0.5], ["Pd", "2h", 0.5, 0.5, 0.3352], ["Pd", "4i", 0, 0.5, 0.1754], ["In", "2g", 0, 0, 0.3374]], "relaxed_in": "r²SCAN", "starting_structure": "a calculated one from the Alexandria database"}, "ground_state": {"method": "r²SCAN", "program": "our DFT code", "energy_above_hull_meV_per_atom": 42, "magnetic_order": "none"}, "notes_on_the_results": {"notes": ["Within 1.5 eV of the Fermi level the density of states, per eV and atom and averaged over about 0.1 eV, is highest (2.97) at −1.45 eV. It stays above half of that from −2.33 to −0.88 eV, which reaches beyond those 1.5 eV. Within 1.5 eV of the Fermi level it is lowest (0.16) at +0.80 eV."]}, "run_times": {"this_property": ["Our DFT code, r²SCAN single point with density of states, 2 runs (12 atoms, 243 k-points, 1,536-point k-mesh for the density of states): 21 to 23 s each on 16 vCPUs (AMD EPYC).", "Of these, the runs added for the analysis of the shells (methods run: r²SCAN) used 5.6 vCPU-minutes.", "Of these, the runs added for the analysis of the Fermi level (methods run: r²SCAN) used 6.1 vCPU-minutes.", "A calculation may also rest on runs that weren't added for it."]}}